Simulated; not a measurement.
{"formula": "CuGa5S8", "space_group": "P-42m", "property": "second-order optical susceptibility", "method": {"name": "r²SCAN perturbation theory to third order, for the electrons at low frequency with the ions held", "program": "The DFT code, with our own scripts for the figures over directions", "known_error": "In our tests on CdTe, ZnGeP₂, GaAs and ZnO, whose gaps in r²SCAN are under 1.5 eV, the largest entries were 1.2, 1.2, 1.35 and 3.2 times those measured with infrared light (ZnO's by Zu et al., arXiv:2304.14532), and a smaller entry was far rougher."}, "notes": ["The response has local fields but no excitons, and keeps r²SCAN's own gap, which is about 1.4 eV on its k-mesh, though a mesh can miss the band edges.", "d is half of χ⁽²⁾, in Voigt's notation with x, y and z along a, b and c. Symmetry, and Kleinman's at low frequency, gives the entries that aren't listed, and all change sign in the inverted crystal.", "A powder's d is Kurtz and Perry's root mean square over orientations, which ignores phase matching. The largest d is a size, without its sign.", "Copper's filled 3d levels lie too high in r²SCAN, which often makes the gap far too narrow, so the electrons' response may be several times too large.", "A direction in square brackets is a lattice vector's.", "The remaining notes are on the crystal's structure and ground state.", "r²SCAN puts Cu's and Ag's filled d levels too high, so such a compound's gap is typically 0.6 to 1.1 eV too narrow, and can close."], "caution": "The crystal's structure or ground state is in some doubt; see the notes after the results.", "structure": {"cell": {"a": 5.2, "c": 10.667}, "sites": [["Cu", "1a", 0, 0, 0], ["Ga", "1b", 0.5, 0.5, 0.5], ["Ga", "4m", 0, 0.5, 0.2459], ["S", "4n", 0.24, 0.24, 0.3822], ["S", "4n", 0.2547, 0.2547, 0.876]], "relaxed_in": "r²SCAN", "starting_structure": "a calculated one, made by putting other elements into a structure from the Materials Project or the Crystallography Open Database and relaxing it with the learned potential PET-OMat"}, "values": {"powder_d_pm_per_V": 13.2, "largest_d_with_pump_and_harmonic_polarised_alike_pm_per_V": 18.0, "light_polarised_for_that_d": "along [221]", "d_pm_per_V": {"d14": -15.6}, "refractive_indices_for_light_polarised": {"across c": 2.459, "along c": 2.523}, "miller_ratio_pm_per_V": 0.097}, "ground_state": {"method": "r²SCAN", "program": "dft", "energy_above_hull_meV_per_atom": 6, "magnetic_order": "none"}, "notes_on_the_results": {"notes": ["Miller's ratio is the powder's d over the cube of the mean linear susceptibility. The run bounds its own numerical error at 0.02 pm/V in an entry of d.", "The remaining notes are on the crystal's structure and ground state.", "The crystal lies 6 meV per atom above another structure of this formula, one built by analogy with a form of CuIn₅Te₈, in space group C2."]}, "run_times": {"this_property": ["r²SCAN DFPT Raman tensors and χ⁽²⁾ with their ground state (14 atoms, 75 k-points, 196-point k-mesh for the density and further k-points of its own for the field's response): 5.9 min on 16 vCPUs (Intel Xeon)."]}}